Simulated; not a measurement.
{"material": "amorphous Nb₄₄Ta₂₁W₁₈Ti₁₇ oxide", "family": "optical oxide films and glasses", "design": {"base": "Nb", "second": "Ti", "second_percent": 17, "third": "Ta", "third_percent": 21, "fourth": "W", "fourth_percent": 18}, "nominal_atomic_percent": {"Nb": 12.55, "O": 71.47, "Ta": 5.99, "Ti": 4.85, "W": 5.14}, "method": "One cell of this glass, which learned potentials quenched from the melt and DFT then relaxed. One cell's values scatter about the glass's. Springs kept the hot anions from pairing. So fast a quench leaves more disorder than a real glass has, and the composition may really crystallise or unmix. VASP then calculated the cells in r²SCAN+rVV10 at one k-point, without spin. A cell counts as relaxed if no force is over 0.15 eV/Å. A learned potential proposes how the ions follow a strain or a field, and directions in which it slides are pinned. That can leave one cell's modulus a fifth too high. The moduli are Voigt's averages, an upper bound. Neighbours are counted within 1.32 times the cation's usual distance to its three nearest anions, and their means are over the cations. The mean bond length averages each kind of bond's median. The formation energy is from the elements' crystals and molecules, whose runs had their own cutoff and k-meshes, with no correction. The electrons' responses are plain r²SCAN's. The spectrum is of independent electrons on a finer mesh, with the empty bands raised by HSE06's shift. Tauc's line is fitted where α is 30,000 to 200,000 per cm, and no gap is given where it ends well below the cells' lowest transitions. The index is at 633 nm, from ε∞ in a finite field, with that spectrum's dispersion.", "check_against_measurements": {"summary": "Against measurements on dense films and bulk glasses of oxides and oxynitrides, this method's mean error, and its root-mean-square error in a change, were: density 1% low and 5% (45 cases); Young's modulus 18% low and 21% (29 cases); index 1% high and 3% (34 cases); dielectric constant κ 3% low and 37% (76 cases); Tauc gap 13% low and 23% (31 cases, and 1 with no value). Over amorphous materials of all sorts, they were 1% high and 2% for 50 bond lengths, and 1% high and 13% for 53 coordination numbers. No formation energy or thermal conductivity was compared.", "properties": {"density": {"bar": "met", "least_change_taken_as_resolved": "12%"}, "Young's modulus": {"bar": "missed, with an error in a change of 21% (23% among films), against a bar of 11% and 64% for predicting no change", "least_change_taken_as_resolved": "26%"}, "refractive index": {"bar": "missed, with an error in a change of 4.1% among films, against a bar of 3.5% and 19% for predicting no change", "least_change_taken_as_resolved": "7%"}, "dielectric constant κ": {"bar": "missed, with an error in a change of 37% (45% among films), against a bar of 15% and 90% for predicting no change", "least_change_taken_as_resolved": "57%"}, "Tauc gap": {"bar": "missed, with an error in a change of 23%, against a bar of 9% and 39% for predicting no change", "least_change_taken_as_resolved": "26%"}, "mean bond length": {"bar": "missed, with an error in a change of 2.7% among films, against a bar of 2% and 22% for predicting no change", "least_change_taken_as_resolved": "4%"}, "mean coordination number": {"bar": "missed, with an error in a change of 13% (15% among films), against a bar of 10% and 69% for predicting no change", "least_change_taken_as_resolved": "17%"}}}, "atoms_in_the_cell": {"Nb": 12, "O": 70, "Ta": 6, "Ti": 5, "W": 5}, "density_g_per_cm3": 5.019, "youngs_modulus_gpa": 55.47, "mean_coordination": 5.286, "mean_bond_length_angstrom": 1.906, "formation_energy_ev_per_atom": -2.804, "bulk_modulus_gpa": 40.245, "shear_modulus_gpa": 21.834, "failures": [], "structure_from_the_learned_potential": {"cubic_cell_side_angstrom": 11.46, "positions_angstrom": {"Nb": [[4.732, 1.715, 10.625], [3.049, 4.933, 3.706], [4.559, 11.092, 8.371], [0.434, 7.624, 3.479], [6.792, 7.721, 7.025], [1.567, 0.215, 6.548], [11.209, 4.339, 2.471], [5.833, 5.331, 10.612], [6.396, 6.587, 4.202], [1.835, 0.384, 10.368], [7.436, 2.637, 5.244], [7.871, 3.945, 2.046]], "O": [[4.687, 1.458, 1.079], [7.221, 5.377, 9.611], [5.914, 2.387, 6.224], [3.778, 9.283, 8.298], [6.437, 0.815, 10.535], [7.596, 5.484, 3.444], [10.943, 0.352, 2.184], [11.304, 7.945, 8.244], [3.408, 8.649, 1.585], [8.653, 2.396, 1.362], [0.159, 5.973, 1.744], [8.488, 10.14, 3.323], [3.797, 11.079, 10.244], [10.194, 7.377, 10.818], [6.933, 2.912, 3.507], [5.849, 10.754, 3.964], [9.939, 6.139, 6.494], [8.967, 0.533, 11.063], [1.003, 9.638, 10.11], [9.61, 9.974, 9.307], [4.76, 5.96, 3.645], [11.191, 0.667, 6.86], [1.87, 1.572, 2.119], [3.524, 4.215, 5.375], [4.28, 5.639, 9.413], [5.781, 7.608, 8.592], [0.095, 0.979, 10.847], [3.332, 11.156, 2.833], [10.988, 5.716, 4.17], [7.855, 7.941, 5.077], [8.818, 1.371, 5.432], [6.314, 6.146, 6.097], [1.883, 10.717, 0.686], [1.753, 9.782, 6.356], [5.687, 9.768, 1.363], [9.707, 3.661, 3.696], [3.872, 11.096, 6.557], [10.345, 9.864, 0.42], [8.578, 0.624, 8.257], [2.078, 6.579, 3.557], [1.052, 9.389, 3.152], [3.266, 7.269, 6.961], [11.127, 3.034, 1.094], [6.339, 10.66, 8.459], [10.16, 9.779, 6.446], [1.831, 0.222, 8.507], [1.182, 0.319, 4.585], [6.148, 8.311, 3.354], [3.704, 8.903, 4.456], [11.181, 3.663, 6.152], [0.909, 8.044, 0.799], [2.712, 1.952, 10.674], [7.821, 10.549, 5.965], [8.3, 4.121, 5.935], [11.457, 7.891, 5.32], [3.685, 3.806, 2.363], [8.588, 8.036, 7.611], [5.656, 7.096, 11.431], [8.105, 7.583, 1.208], [9.319, 5.096, 1.476], [4.565, 1.503, 8.626], [7.394, 9.482, 10.65], [5.682, 8.909, 6.195], [1.32, 3.99, 3.404], [2.944, 7.863, 10.336], [5.2, 3.447, 10.556], [4.123, 1.823, 4.208], [6.614, 4.55, 0.919], [10.241, 7.868, 2.656], [2.46, 1.883, 6.468]], "Ta": [[1.271, 11.32, 2.814], [3.891, 7.344, 8.708], [9.39, 0.083, 6.716], [7.775, 11.146, 9.853], [10.248, 1.343, 0.764], [4.542, 9.731, 2.933]], "Ti": [[3.603, 1.912, 2.421], [6.671, 8.49, 0.526], [3.459, 9.121, 6.261], [4.024, 2.491, 5.809], [9.76, 6.907, 1.158]], "W": [[10.708, 9.098, 10.401], [10.067, 4.664, 5.365], [10.319, 7.984, 6.834], [2.269, 8.901, 0.226], [7.306, 9.687, 4.447]]}}, "structure_relaxed_by_dft": {"cubic_cell_side_angstrom": 11.401, "positions_angstrom": {"Nb": [[4.735, 1.792, 10.731], [3.101, 4.973, 3.616], [4.28, 10.931, 8.414], [0.454, 7.588, 3.245], [6.78, 7.699, 7.085], [1.555, 0.169, 6.484], [11.204, 4.338, 2.345], [5.87, 5.393, 10.706], [6.481, 6.574, 4.261], [1.733, 0.354, 10.35], [7.378, 2.468, 5.362], [7.879, 3.934, 2.15]], "O": [[4.72, 1.403, 1.213], [7.308, 5.474, 9.781], [5.802, 2.408, 6.325], [3.715, 9.071, 8.192], [6.318, 0.751, 10.611], [7.75, 5.477, 3.567], [10.845, 0.336, 2.147], [11.244, 7.966, 8.049], [3.563, 8.765, 1.435], [8.563, 2.391, 1.358], [0.194, 5.974, 1.561], [8.507, 10.215, 3.517], [3.451, 10.535, 10.343], [10.158, 7.396, 10.59], [6.963, 2.87, 3.625], [5.833, 10.774, 4.027], [9.823, 6.096, 6.316], [8.839, 0.541, 10.984], [0.912, 9.574, 9.979], [9.549, 10.169, 8.894], [4.861, 5.914, 3.671], [11.151, 0.565, 7.02], [1.842, 1.623, 2.171], [3.403, 4.279, 5.335], [4.347, 5.529, 9.407], [5.72, 7.528, 8.596], [0.005, 0.99, 10.706], [3.299, 11.104, 2.834], [10.886, 5.706, 3.971], [7.909, 7.94, 5.124], [8.808, 1.232, 5.546], [6.387, 6.101, 6.134], [1.694, 10.696, 0.732], [1.732, 9.674, 6.286], [5.872, 9.805, 1.416], [9.713, 3.577, 3.562], [3.801, 10.977, 6.56], [10.189, 9.861, 0.161], [8.262, 0.812, 8.236], [2.134, 6.591, 3.36], [1.048, 9.375, 3.166], [3.231, 7.094, 6.847], [11.059, 3.001, 1.005], [6.081, 10.558, 8.54], [10.06, 9.719, 6.214], [1.976, 0.166, 8.482], [1.133, 0.346, 4.594], [6.183, 8.322, 3.431], [3.72, 8.84, 4.37], [11.205, 3.706, 5.984], [1.07, 8.106, 0.887], [2.719, 1.823, 10.809], [7.689, 10.444, 6.185], [8.309, 3.958, 5.898], [11.383, 7.803, 5.135], [3.732, 3.823, 2.29], [8.584, 7.977, 7.603], [5.557, 7.174, 0.013], [8.057, 7.495, 1.12], [9.294, 5.07, 1.424], [4.429, 1.368, 8.851], [7.509, 9.371, 10.47], [5.632, 8.801, 6.15], [1.364, 4.021, 3.289], [2.835, 7.701, 10.221], [5.274, 3.477, 10.631], [4.113, 1.825, 4.239], [6.579, 4.628, 1.093], [10.201, 7.888, 2.439], [2.482, 1.848, 6.491]], "Ta": [[1.244, 11.281, 2.777], [3.818, 7.162, 8.635], [9.333, 11.395, 6.917], [7.635, 11.143, 9.756], [10.126, 1.332, 0.739], [4.605, 9.744, 2.918]], "Ti": [[3.582, 1.938, 2.474], [6.708, 8.512, 0.462], [3.429, 8.949, 6.183], [3.96, 2.581, 5.801], [9.733, 6.864, 0.992]], "W": [[10.548, 9.118, 10.066], [10.005, 4.621, 5.208], [10.256, 7.941, 6.62], [2.372, 8.953, 0.117], [7.277, 9.69, 4.567]]}}, "run_times": ["melt and quench on the learned potential PET-MAD-S 1.6 (with VASP's single points, to correct its pressure), 6 runs (98 to 102 atoms): 4,265 to 7,280 s each on 4 vCPUs (AMD EPYC, Intel Xeon).", "r²SCAN+rVV10 relaxation in VASP, 6 runs (98 to 102 atoms): 757 to 4,707 s each on 16 vCPUs (AMD EPYC, Intel Xeon).", "r²SCAN response to a field in VASP, 4 runs (98 to 102 atoms): 2,577 to 5,970 s each on 16 vCPUs (AMD EPYC, Intel Xeon).", "r²SCAN response to a field in VASP (again, by damped steps, as the Born charges had missed their sum rule), 3 runs (98 to 102 atoms): 6,529 to 11,676 s each on 16 vCPUs (AMD EPYC).", "r²SCAN+rVV10 force constants in VASP, 4 runs (98 to 102 atoms): 975 to 1,585 s each on 16 vCPUs (AMD EPYC, Intel Xeon).", "r²SCAN+rVV10 elastic constants in VASP, 6 runs (98 to 102 atoms): 1,359 to 2,077 s each on 16 vCPUs (AMD EPYC, Intel Xeon).", "HSE06 levels in VASP, 4 runs (98 to 102 atoms): 283 to 361 s each on 16 vCPUs (AMD EPYC).", "r²SCAN optical spectrum in VASP, 4 runs (98 to 102 atoms): 725 to 1,164 s each on 16 vCPUs (AMD EPYC, Intel Xeon)."]}